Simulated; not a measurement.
{"formula": "KBS4O12Cl4", "space_group": "Cc", "property": "dielectric response", "method": {"name": "r²SCAN perturbation theory, at 0 K", "program": "dft", "known_error": "In our tests against measurements, in r²SCAN, electronic permittivities of main-group and closed-shell compounds were typically 4% too high (65 crystals)."}, "notes": ["The indices and the reflectance, at normal incidence, hold well below the gap and above the vibrations, and the polarisability is by Clausius and Mossotti's relation. A single permittivity is a mean over directions, and the single index and the reflectance follow from the mean electronic permittivity. The principal indices are listed lowest first, and the birefringence is their spread.", "Tensors have x along a and y in the plane of a and b, and a Born tensor is that of the atom at its site's listed position, with a row for each direction of the field. An element's sites are numbered in the structure's order.", "The listed frequencies are harmonic, at Γ and transverse, with each degenerate set given once, and a negative one is imaginary. Stability away from Γ wasn't calculated.", "The remaining notes are on the crystal's structure and ground state.", "The gap in r²SCAN is typically 20 to 30% too narrow, by our tests."], "caution": "Some of these results are doubtful; see the notes after them.", "structure": {"cell": {"a": 8.198, "b": 20.375, "c": 10.547, "beta": 108.9}, "sites": [["K", "4a", 0.0039, 0.0834, 0.0042], ["B", "4a", 0.0678, 0.3792, 0.9044], ["S", "4a", 0.1638, 0.3514, 0.6902], ["S", "4a", 0.3415, 0.0204, 0.3581], ["S", "4a", 0.3576, 0.4082, 0.1045], ["S", "4a", 0.4071, 0.2242, 0.4675], ["Cl", "4a", 0.0695, 0.1461, 0.6269], ["Cl", "4a", 0.1645, 0.246, 0.3521], ["Cl", "4a", 0.4298, 0.1751, 0.0608], ["Cl", "4a", 0.4723, 0.0465, 0.7881], ["O", "4a", 0.1126, 0.3986, 0.7859], ["O", "4a", 0.2183, 0.3608, 0.0199], ["O", "4a", 0.235, 0.0565, 0.2457], ["O", "4a", 0.2439, 0.2936, 0.7576], ["O", "4a", 0.2652, 0.0136, 0.9428], ["O", "4a", 0.2453, 0.39, 0.6153], ["O", "4a", 0.3407, 0.4155, 0.2343], ["O", "4a", 0.3687, 0.4652, 0.029], ["O", "4a", 0.4004, 0.1895, 0.5829], ["O", "4a", 0.4555, 0.1782, 0.3689], ["O", "4a", 0.4866, 0.064, 0.4475], ["O", "4a", 0.5045, 0.2835, 0.4829]], "relaxed_in": "r²SCAN", "starting_structure": "a calculated one from the Materials Project"}, "values": {"static_permittivity": null, "electronic_permittivity": 2.19, "ionic_permittivity": null, "refractive_index": 1.48, "principal_refractive_indices": [1.463, 1.469, 1.511], "birefringence": 0.048, "reflectance_below_the_gap": 0.038, "electronic_polarisability_Å3_per_formula_unit": 28.3, "static_permittivity_tensor": null, "electronic_permittivity_tensor": [[2.26, 0, 0.05], [0, 2.16, 0], [0.05, 0, 2.16]], "born_charges_e": [{"site": "K", "mean": 1.34, "tensor": [[1.34, -0.09, 0.01], [-0.06, 1.36, -0.07], [-0.02, -0.02, 1.32]]}, {"site": "B", "mean": 2.61, "tensor": [[2.62, 0.12, 0.38], [-0.18, 2.61, 0.89], [0, -0.85, 2.59]]}, {"site": "S1", "mean": 3.06, "tensor": [[3.13, -0.03, -0.01], [0.15, 2.63, 0.21], [-0.07, 0.51, 3.43]]}, {"site": "S2", "mean": 3.08, "tensor": [[2.97, -0.03, -0.1], [0.16, 3.5, 0.5], [-0.29, 0.2, 2.76]]}, {"site": "S3", "mean": 3.18, "tensor": [[3.61, -0.16, 0.51], [-0.51, 2.8, -0.03], [0.52, 0.31, 3.14]]}, {"site": "S4", "mean": 3.22, "tensor": [[3.54, -0.55, -0.03], [-0.53, 3.21, 0.28], [0.41, 0.03, 2.91]]}, {"site": "Cl1", "mean": -0.44, "tensor": [[-0.8, -0.53, -0.16], [-0.46, -0.38, -0.06], [-0.19, -0.09, -0.15]]}, {"site": "Cl2", "mean": -0.46, "tensor": [[-0.81, 0.22, -0.51], [0.23, -0.19, 0.15], [-0.46, 0.1, -0.39]]}, {"site": "Cl3", "mean": -0.51, "tensor": [[-0.7, 0.14, -0.46], [0.19, -0.18, 0.19], [-0.56, 0.18, -0.64]]}, {"site": "Cl4", "mean": -0.45, "tensor": [[-0.49, -0.41, 0.19], [-0.49, -0.66, 0.27], [0.26, 0.27, -0.2]]}, {"site": "O1", "mean": -1.46, "tensor": [[-1.23, 0.21, 0.66], [0.36, -1.07, -0.61], [0.94, -0.4, -2.09]]}, {"site": "O2", "mean": -1.54, "tensor": [[-1.79, -0.39, -1.2], [-0.24, -0.97, -0.35], [-1.05, -0.26, -1.88]]}, {"site": "O3", "mean": -1.07, "tensor": [[-0.93, 0.22, -0.36], [0.14, -1.07, 0.27], [-0.22, 0.3, -1.21]]}, {"site": "O4", "mean": -0.99, "tensor": [[-0.91, 0.31, -0.2], [0.16, -1.08, 0.22], [-0.12, 0.16, -0.97]]}, {"site": "O5", "mean": -1.07, "tensor": [[-1.23, 0.3, 0.46], [0.26, -0.95, -0.19], [0.42, -0.21, -1.02]]}, {"site": "O6", "mean": -1.06, "tensor": [[-1.31, -0.42, 0.34], [-0.35, -0.92, 0.19], [0.27, 0.2, -0.95]]}, {"site": "O7", "mean": -1.12, "tensor": [[-1.05, 0.12, 0.31], [0.22, -0.73, -0.22], [0.3, -0.11, -1.56]]}, {"site": "O8", "mean": -1.08, "tensor": [[-0.88, -0.12, -0.04], [-0.12, -1.42, 0.38], [-0.03, 0.24, -0.93]]}, {"site": "O9", "mean": -1.08, "tensor": [[-0.98, -0.05, 0.17], [-0.04, -0.94, 0.2], [0.11, 0.33, -1.31]]}, {"site": "O10", "mean": -1.55, "tensor": [[-1.61, 1.17, 0.38], [0.98, -2.01, -0.33], [0.32, -0.48, -1.03]]}, {"site": "O11", "mean": -1.48, "tensor": [[-1.35, -0.73, -0.22], [-1.08, -2.04, -0.3], [-0.31, -0.51, -1.04]]}, {"site": "O12", "mean": -1.13, "tensor": [[-1.13, -0.41, -0.11], [-0.37, -1.49, -0.11], [-0.23, -0.23, -0.77]]}], "infrared_active_frequencies_cm-1": [-8, 14, 26, 29, 30, 32, 35, 36, 38, 39, 45, 45, 48, 53, 54, 55, 56, 56, 58, 62, 63, 67, 67, 68, 72, 73, 77, 97, 100, 114, 114, 123, 123, 127, 131, 133, 135, 137, 146, 172, 173, 185, 185, 203, 204, 210, 212, 258, 260, 271, 273, 306, 307, 310, 311, 330, 330, 334, 335, 350, 351, 359, 359, 379, 381, 390, 392, 398, 399, 408, 408, 423, 425, 438, 439, 485, 486, 491, 492, 507, 515, 531, 534, 554, 556, 565, 566, 584, 594, 602, 609, 609, 615, 634, 636, 648, 654, 671, 672, 884, 888, 906, 906, 910, 912, 935, 944, 967, 970, 983, 985, 1054, 1055, 1196, 1201, 1205, 1205, 1207, 1209, 1216, 1220, 1380, 1383, 1385, 1389, 1390, 1400, 1408, 1414], "permittivity_that_each_adds": null, "other_optical_frequencies_cm-1": [], "highest_polar_longitudinal_frequency_cm-1": 1419}, "ground_state": {"method": "r²SCAN", "program": "dft", "energy_above_hull_meV_per_atom": 5, "magnetic_order": "none"}, "notes_on_the_results": {"notes": ["The static permittivity is too unsure to count as a result. A polar vibration, at 8i cm⁻¹, is too near zero to tell whether the crystal would distort, since for such a vibration a real frequency under 25 cm⁻¹ can't be told from an imaginary one. From the electrons and the real vibrations alone, the static permittivity would be 3.38 along b, and from 3.48 to 4.07 in the plane of a and c, with a mean of 3.64.", "The lowest optical vibration's kinetic energy is 60% Cl, 28% O and 12% S, and the highest one's 55% O and 45% S.", "By site, the lowest vibration's kinetic energy is 40% Cl1 and 15% Cl2."]}, "run_times": {"this_property": ["r²SCAN DFPT Γ-point phonons, permittivity and Born charges with their ground state (44 atoms, 12 k-points, further k-points of its own for the field's response): 5.8 min on 16 vCPUs (Intel Xeon)."]}}